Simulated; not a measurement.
{"formula": "PdAuZnAl", "space_group": "F-43m", "property": "relaxed structure and formation energy", "method": {"name": "r²SCAN", "program": "our DFT code", "known_error": "On alloys and other crystals with few anions or none in our tests, it missed measured formation enthalpies by 0.05 eV per atom and volumes by 1.5% on average. Its competing phases and elements may have used any of our builds. Put on one zero, their energies agreed within 0.13 meV per atom in nine of ten, but about one magnetic run in fifty ended in another state."}, "notes": ["A learned potential took the relaxation's first steps, and DFT finished it. No distortion of lower symmetry was looked for, except any that an order of spins or orbitals brings, so the crystal may be unstable against one.", "The values with spin–orbit coupling rest on a further run, with no atom moved. All the others leave it out. In our tests on six compounds, our DFT code and VASP differed by 0.01 eV per atom on average in the coupling's effect on the formation energy.", "The hull is built from a list of measured and predicted phases of these elements, in the same method. Most of those were relaxed by a learned potential and then loosely by DFT, which in a few left the potential's cell as it was.", "In our tests the cohesive energies of 22 transition metals missed by 0.4 eV per atom on average, and a compound carries its elements' errors in proportion.", "The states at the Fermi level are averaged over about 0.1 eV.", "The formation energy is relative to fcc Pd (ferromagnetic in r²SCAN, unlike the real metal; the moments lower that metal by about 10 meV per Pd atom), fcc Au, hcp Zn and fcc Al.", "Our list of phases has no other structure of this formula, so none was compared."], "structure": {"cell": {"a": 6.194}, "sites": [["Pd", "4a", 0, 0, 0], ["Au", "4b", 0.5, 0.5, 0.5], ["Zn", "4c", 0.25, 0.25, 0.25], ["Al", "4d", 0.75, 0.75, 0.75]], "relaxed_in": "r²SCAN", "before_relaxation": {"source": "a calculated one from the Alexandria database", "space_group": "F-43m", "cell": {"a": 6.26}, "sites": [["Pd", "4a", 0, 0, 0], ["Au", "4b", 0.5, 0.5, 0.5], ["Zn", "4c", 0.25, 0.25, 0.25], ["Al", "4d", 0.75, 0.75, 0.75]]}}, "values": {"formation_energy_eV_per_atom": -0.524, "energy_above_hull_meV_per_atom": 55, "cohesive_energy_eV_per_atom": 3.67, "band_gap_eV": 0.0, "states_at_fermi_level_per_eV_per_atom": 0.26, "unenhanced_sommerfeld_coefficient_mJ_per_K2_per_mol_of_atoms": 0.62, "density_g_per_cm3": 11.06, "volume_Å3_per_atom": 14.85, "magnetic_order": "none", "formation_energy_with_spin_orbit_eV_per_atom": -0.535, "band_gap_with_spin_orbit_eV": 0.0, "states_at_fermi_level_with_spin_orbit_per_eV_per_atom": 0.27, "dimensions_of_bonding": 3, "is_polar": false, "nearest_neighbours_Å": {"Au–Zn": 2.68, "Pd–Al": 2.68, "Pd–Zn": 2.68}, "neighbours": {"Pd": "4 Zn at 2.68 Å, 4 Al at 2.68 Å and 6 Au at 3.10 Å", "Au": "4 Zn at 2.68 Å, 4 Al at 2.68 Å and 6 Pd at 3.10 Å", "Zn": "4 Au at 2.68 Å, 4 Pd at 2.68 Å and 6 Al at 3.10 Å", "Al": "4 Pd at 2.68 Å, 4 Au at 2.68 Å and 6 Zn at 3.10 Å"}, "lowest_mixture_of_other_formulas": [{"formula": "PdAl", "space_group": "P2_13", "share_of_atoms": 0.5, "formation_energy_eV_per_atom": -0.926, "structure_is_from": "the Materials Project"}, {"formula": "AuZn", "space_group": "P2_13", "share_of_atoms": 0.5, "formation_energy_eV_per_atom": -0.232, "structure_is_by_analogy": true}], "energy_above_that_mixture_meV_per_atom": 55}, "notes_on_the_results": {"notes": ["The AuZn in the mixture lies 10 meV per atom below a measured form, which is in space group Pm-3m (COD 1510322).", "No lower state came from starting with parallel spins."]}, "run_times": {"relaxation_and_ground_state": ["The learned potential PET-MAD, first guess at the structure, which DFT may not use (4 atoms): 11 s on 4 vCPUs (AMD EPYC).", "Our DFT code, r²SCAN single point, 4 runs (4 atoms): from 3 s (8×8×8 k-mesh, light settings) to 11 s (8×8×8 k-mesh, spin-polarised, light settings) on 4 vCPUs (Intel Xeon), summing to 24 s.", "Our DFT code, r²SCAN relaxation, 2 runs (4 atoms): 8 s (9×9×9 k-mesh, 4 steps) and 23 s (15×15×15 k-mesh, 5 steps) on 4 vCPUs (Intel Xeon).", "Our DFT code, r²SCAN single point with band energies (4 atoms, 9×9×9 k-mesh, bands at 132 k-points): 12 s on 4 vCPUs (Intel Xeon).", "Our DFT code, r²SCAN single point with density of states (4 atoms, 13×13×13 k-mesh): 13 s on 4 vCPUs (Intel Xeon).", "Our DFT code, r²SCAN+SOC single point with density of states (4 atoms, 13×13×13 k-mesh): 9 s on 16 vCPUs (AMD EPYC).", "Together these used 8.5 vCPU-minutes."]}}